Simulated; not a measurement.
{"formula": "TlHPO3", "space_group": "P2_1/c", "property": "phonon spectrum", "method": {"name": "harmonic phonons by finite displacements in r²SCAN", "program": "The DFT code for the forces and phonopy 4.13 for the interpolation, with our own scripts for the force constants and sums", "known_error": "In our tests of r²SCAN on insulators without moments, the highest optical frequency at Γ, without any longitudinal shift, was typically 1.3% from the measured one (91 crystals) and the entropy at 298 K 1.2% (62), with nine in ten within about 6 and 4%, but one soft polar mode was 30% too low."}, "notes": ["The force constants are from frozen waves at 8 distinct wavevectors, on a superlattice that is at least 11 Å across.", "The LO–TO splitting is from Born charges and ε∞ found by perturbation theory with r²SCAN.", "The sums over the modes are given whether or not the crystal survives to each temperature, and leave out anharmonicity and thermal expansion.", "An instability between the calculated wavevectors could be missed, as could a weak one to a uniform strain.", "The Debye temperature is that of a Debye spectrum with the same mean frequency, and can lie far from the usual one, which rests on the sound waves.", "Wavevectors q are in the reciprocal axes of the conventional cell.", "The vibrations are calculated without spin–orbit coupling, which can shift them with such heavy atoms.", "The remaining notes are on the crystal's structure and ground state.", "The gap in r²SCAN is typically 20 to 30% too narrow, by our tests.", "With spin–orbit coupling a gap in r²SCAN is usually too narrow, so it needn't be nearer the real one than the gap without."], "caution": "Some of these results are doubtful; see the notes after them.", "values": {"has_imaginary_modes": false, "highest_frequency_cm-1": 2766, "optical_frequencies_at_gamma_cm-1": [26, 33, 39, 39, 41, 42, 44, 47, 56, 62, 62, 70, 81, 92, 103, 103, 110, 127, 139, 153, 154, 156, 162, 179, 190, 209, 251, 260, 284, 292, 296, 308, 390, 413, 416, 442, 450, 453, 460, 476, 480, 506, 512, 635, 638, 850, 872, 910, 917, 929, 933, 946, 957, 989, 1030, 1054, 1071, 1124, 1133, 1133, 1137, 1295, 1296, 1299, 1302, 2642, 2645, 2710, 2765], "frequencies_at_zone_boundary_cm-1": {"q = (0, 1/2, 0)": [22, 22, 28, 28, 33, 33, 40, 40, 46, 46, 59, 59, 70, 70, 80, 80, 95, 95, 105, 105, 132, 132, 152, 152, 161, 161, 198, 198, 248, 248, 256, 256, 295, 295, 330, 330, 436, 436, 446, 446, 455, 455, 488, 488, 512, 512, 636, 636, 860, 860, 914, 914, 933, 933, 951, 951, 1045, 1045, 1052, 1052, 1127, 1127, 1148, 1148, 1295, 1295, 1301, 1301, 2676, 2676, 2756, 2756], "q = (1/2, 0, 0)": [24, 26, 29, 31, 32, 35, 40, 43, 44, 48, 48, 61, 64, 66, 80, 84, 86, 106, 116, 120, 121, 123, 138, 149, 153, 163, 164, 205, 237, 249, 258, 278, 281, 295, 310, 389, 409, 411, 450, 450, 457, 459, 473, 478, 510, 510, 633, 639, 855, 871, 912, 919, 929, 931, 946, 954, 989, 1033, 1047, 1075, 1121, 1139, 1141, 1170, 1296, 1297, 1297, 1313, 2640, 2649, 2714, 2762], "q = (1/2, 1/2, 0)": [24, 24, 32, 32, 37, 37, 41, 41, 44, 44, 56, 56, 66, 66, 90, 90, 93, 93, 96, 96, 122, 122, 152, 152, 175, 175, 182, 182, 236, 236, 255, 255, 299, 299, 328, 328, 427, 427, 448, 448, 458, 458, 490, 490, 503, 503, 636, 636, 862, 862, 916, 916, 933, 933, 950, 950, 1020, 1020, 1055, 1055, 1126, 1126, 1159, 1159, 1296, 1296, 1303, 1303, 2682, 2682, 2712, 2712], "q = (0, 1/2, 1/2)": [25, 25, 29, 29, 35, 35, 40, 40, 43, 43, 53, 53, 56, 56, 89, 89, 90, 90, 111, 111, 128, 128, 157, 157, 169, 169, 179, 179, 249, 249, 255, 255, 285, 285, 344, 344, 425, 425, 446, 446, 459, 459, 493, 493, 509, 509, 637, 637, 862, 862, 916, 916, 937, 937, 948, 948, 1028, 1028, 1054, 1054, 1129, 1129, 1138, 1138, 1296, 1296, 1302, 1302, 2672, 2672, 2741, 2741], "q = (0, 0, 1/2)": [26, 26, 29, 29, 37, 37, 41, 41, 45, 45, 54, 54, 70, 70, 84, 84, 98, 98, 116, 116, 122, 122, 150, 150, 159, 159, 177, 177, 245, 245, 259, 259, 295, 295, 362, 362, 424, 424, 431, 431, 469, 469, 489, 489, 516, 516, 636, 636, 870, 870, 914, 914, 936, 936, 950, 950, 1007, 1007, 1063, 1063, 1126, 1126, 1137, 1137, 1297, 1297, 1301, 1301, 2644, 2644, 2753, 2753], "q = (1/2, 0, 1/2)": [27, 27, 36, 36, 38, 38, 42, 42, 44, 44, 54, 54, 65, 65, 71, 71, 89, 89, 115, 115, 125, 125, 146, 146, 157, 157, 192, 192, 242, 242, 256, 256, 291, 291, 356, 356, 425, 425, 427, 427, 472, 472, 482, 482, 505, 505, 636, 636, 862, 862, 916, 916, 933, 933, 948, 948, 1007, 1007, 1065, 1065, 1130, 1130, 1152, 1152, 1296, 1296, 1302, 1302, 2644, 2644, 2740, 2740], "q = (1/2, 1/2, 1/2)": [32, 32, 34, 34, 39, 39, 40, 40, 44, 44, 54, 54, 63, 63, 85, 85, 96, 96, 107, 107, 116, 116, 147, 147, 171, 171, 180, 180, 251, 251, 254, 254, 290, 290, 333, 333, 420, 420, 447, 447, 463, 463, 493, 493, 502, 502, 635, 635, 861, 861, 917, 917, 935, 935, 946, 946, 1022, 1022, 1052, 1052, 1130, 1130, 1152, 1152, 1298, 1298, 1299, 1299, 2672, 2672, 2719, 2719]}, "dispersion_cm-1": {"(ζ, 0, 0)": {"ζ = 0": [0, 0, 0, 26, 33, 39, 39, 41, 42, 44, 48, 56, 62, 62, 71, 81, 103, 103, 110, 127, 134, 139, 154, 155, 156, 165, 181, 190, 209, 251, 260, 284, 292, 296, 309, 390, 416, 417, 442, 450, 456, 460, 477, 480, 506, 512, 635, 638, 855, 872, 910, 917, 929, 933, 946, 957, 989, 1030, 1065, 1071, 1124, 1133, 1137, 1171, 1295, 1299, 1302, 1315, 2642, 2645, 2723, 2765], "ζ = 1/4*": [19, 20, 25, 28, 32, 38, 41, 41, 42, 50, 51, 54, 58, 64, 74, 79, 96, 103, 114, 117, 129, 138, 145, 153, 159, 161, 172, 199, 215, 254, 257, 282, 288, 294, 312, 390, 412, 414, 446, 450, 457, 459, 475, 479, 508, 511, 634, 638, 855, 872, 911, 918, 929, 932, 946, 955, 989, 1031, 1057, 1073, 1122, 1137, 1139, 1170, 1295, 1298, 1299, 1314, 2641, 2647, 2719, 2764], "ζ = 1/2": [24, 26, 29, 31, 32, 35, 40, 43, 44, 48, 48, 61, 64, 66, 80, 84, 86, 106, 116, 120, 121, 123, 138, 149, 153, 163, 164, 205, 237, 249, 258, 278, 281, 295, 310, 389, 409, 411, 450, 450, 457, 459, 473, 478, 510, 510, 633, 639, 855, 871, 912, 919, 929, 931, 946, 954, 989, 1033, 1047, 1075, 1121, 1139, 1141, 1170, 1296, 1297, 1297, 1313, 2640, 2649, 2714, 2762]}, "(0, ζ, 0)": {"ζ = 0": [0, 0, 0, 26, 33, 39, 39, 41, 42, 44, 47, 57, 62, 71, 80, 92, 97, 103, 104, 110, 127, 153, 153, 156, 162, 162, 179, 190, 212, 251, 260, 284, 292, 296, 308, 390, 413, 432, 442, 450, 453, 462, 476, 480, 506, 530, 635, 638, 850, 872, 910, 917, 929, 933, 946, 957, 1030, 1041, 1054, 1071, 1124, 1133, 1133, 1158, 1295, 1296, 1299, 1302, 2645, 2710, 2741, 2765], "ζ = 1/4*": [14, 16, 24, 26, 33, 36, 38, 41, 43, 45, 54, 56, 61, 69, 82, 91, 96, 99, 106, 111, 118, 150, 151, 153, 154, 174, 184, 195, 221, 252, 259, 281, 289, 301, 303, 366, 430, 433, 441, 446, 458, 463, 472, 494, 501, 525, 635, 638, 853, 868, 911, 916, 931, 933, 947, 955, 1035, 1043, 1051, 1065, 1124, 1131, 1138, 1156, 1295, 1296, 1300, 1302, 2654, 2699, 2746, 2764], "ζ = 1/2": [22, 22, 28, 28, 33, 33, 40, 40, 46, 46, 59, 59, 70, 70, 80, 80, 95, 95, 105, 105, 132, 132, 152, 152, 161, 161, 198, 198, 248, 248, 256, 256, 295, 295, 330, 330, 436, 436, 446, 446, 455, 455, 488, 488, 512, 512, 636, 636, 860, 860, 914, 914, 933, 933, 951, 951, 1045, 1045, 1052, 1052, 1127, 1127, 1148, 1148, 1295, 1295, 1301, 1301, 2676, 2676, 2756, 2756]}, "(0, 0, ζ)": {"ζ = 0": [0, 0, 0, 26, 34, 39, 39, 41, 42, 44, 56, 62, 62, 71, 81, 82, 95, 103, 103, 110, 127, 139, 154, 156, 156, 163, 181, 190, 209, 251, 260, 284, 292, 296, 329, 390, 416, 416, 442, 450, 453, 460, 480, 506, 512, 519, 635, 638, 868, 872, 910, 917, 933, 937, 946, 957, 989, 1030, 1054, 1071, 1124, 1133, 1133, 1137, 1295, 1299, 1300, 1302, 2642, 2645, 2743, 2765], "ζ = 1/4*": [17, 18, 22, 30, 31, 36, 41, 41, 44, 45, 55, 60, 65, 71, 82, 82, 96, 102, 103, 114, 124, 142, 143, 154, 155, 167, 176, 184, 222, 252, 259, 273, 293, 295, 341, 381, 418, 420, 437, 438, 459, 472, 478, 501, 513, 518, 635, 638, 869, 872, 911, 916, 934, 937, 946, 955, 994, 1022, 1057, 1068, 1124, 1129, 1136, 1137, 1296, 1298, 1300, 1302, 2643, 2645, 2746, 2761], "ζ = 1/2": [26, 26, 29, 29, 37, 37, 41, 41, 45, 45, 54, 54, 70, 70, 84, 84, 98, 98, 116, 116, 122, 122, 150, 150, 159, 159, 177, 177, 245, 245, 259, 259, 295, 295, 362, 362, 424, 424, 431, 431, 469, 469, 489, 489, 516, 516, 636, 636, 870, 870, 914, 914, 936, 936, 950, 950, 1007, 1007, 1063, 1063, 1126, 1126, 1137, 1137, 1297, 1297, 1301, 1301, 2644, 2644, 2753, 2753]}}, "density_of_states": {"bin_width_cm-1": 200, "percent_of_modes": [39, 11, 14, 3, 11, 11, 6, 0, 0, 0, 0, 0, 0, 6]}, "mean_frequency_cm-1": 592, "mean_frequency_by_element_cm-1": {"Tl": 43, "H": 1563, "P": 578, "O": 456}, "debye_temperature_of_the_mean_frequency_K": 1136, "widest_gap_cm-1": 1322, "branch_groups": [{"branches": 36, "range_cm-1": [0, 390], "kinetic_energy_percent": {"O": 54, "Tl": 33, "P": 12}}, {"branches": 10, "range_cm-1": [409, 530], "kinetic_energy_percent": {"O": 73, "P": 24}}, {"branches": 2, "range_cm-1": [633, 639], "kinetic_energy_percent": {"P": 54, "O": 45}}, {"branches": 2, "range_cm-1": [850, 872], "kinetic_energy_percent": {"O": 81, "P": 16}}, {"branches": 2, "range_cm-1": [910, 919], "kinetic_energy_percent": {"O": 53, "P": 34, "H": 13}}, {"branches": 2, "range_cm-1": [929, 937], "kinetic_energy_percent": {"H": 88}}, {"branches": 2, "range_cm-1": [946, 957], "kinetic_energy_percent": {"H": 89}}, {"branches": 4, "range_cm-1": [989, 1075], "kinetic_energy_percent": {"O": 66, "P": 33}}, {"branches": 4, "range_cm-1": [1121, 1171], "kinetic_energy_percent": {"O": 55, "P": 41}}, {"branches": 4, "range_cm-1": [1295, 1318], "kinetic_energy_percent": {"H": 91}}, {"branches": 4, "range_cm-1": [2640, 2766], "kinetic_energy_percent": {"H": 93}}], "zero_point_energy_meV_per_atom": 110.1, "vibrational_free_energy_meV_per_atom": {"50 K": 109, "100 K": 105, "200 K": 89, "298 K": 68, "600 K": -29, "1000 K": -206}, "vibrational_entropy_J_per_K_mol_atoms": {"50 K": 5.3, "100 K": 10.7, "200 K": 18.4, "298 K": 24.2, "600 K": 36.8, "1000 K": 47.8}, "isochoric_heat_capacity_J_per_K_mol_atoms": {"50 K": 6.2, "100 K": 9.4, "200 K": 13.2, "298 K": 15.7, "600 K": 20.3, "1000 K": 22.6}, "isochoric_specific_heat_at_298_K_J_per_g_K": 0.332, "mean_on_site_force_constant_N_per_m": {"Tl": 29, "H": 182, "P": 897, "O": 347}, "rms_displacement_along_one_axis_at_298_K_Å": null, "rms_displacement_along_one_axis_at_0_K_Å": null, "rms_displacement_by_axis_at_298_K_Å": null}, "structure": {"cell": {"a": 5.602, "b": 8.443, "c": 7.788, "beta": 95.3}, "sites": [["Tl", "4e", 0.0299, 0.2428, 0.0932], ["H", "4e", 0.4506, 0.6466, 0.693], ["P", "4e", 0.4789, 0.5508, 0.127], ["O", "4e", 0.2184, 0.5407, 0.1604], ["O", "4e", 0.3578, 0.5553, 0.741], ["O", "4e", 0.4075, 0.2146, 0.3706]], "relaxed_in": "r²SCAN", "starting_structure": "a calculated one from the Materials Project"}, "ground_state": {"method": "r²SCAN", "program": "dft", "energy_above_hull_meV_per_atom": 39, "magnetic_order": "none"}, "notes_on_the_results": {"notes": ["No mode is imaginary at the wavevectors that were calculated. Between them the interpolation dips to 11i cm⁻¹ in a few modes, which is probably its own error. Calculated directly at q = (1/6, 0, −1/3), where it gave 11i, the lowest mode is 18 cm⁻¹.", "The optical frequencies at Γ are without the shift of the longitudinal modes, which takes none above the highest.", "The zone's boundary is listed only where a wave doubles the cell. The softest mode there has 97% of its kinetic energy on Tl, and moves the atoms mostly along c. Tl moves furthest.", "The displacements are unsettled and may be far off, and the sums at 50 to 200 K are less sure than the rest, since they rest on the longest waves, which the interpolation makes too soft.", "The dispersion's lines are in the reciprocal axes of the conventional cell, and run from Γ up to the wave that doubles the primitive cell. A point with * is interpolated, which is least sure for the lowest branches, and can make a real mode imaginary. At ζ = 0 the longitudinal modes have their shift for that direction. Here the interpolation may well make the lowest modes too soft."]}, "run_times": {"this_property": ["r²SCAN single point, 38 runs (24 atoms): from 20 s to 36 s (both of those: 32 k-points) on 4 vCPUs (AMD EPYC), summing to 18 min.", "r²SCAN single point, 145 runs: from 12 s (48 atoms, 16 k-points) to 64 s (144 atoms, 6 k-points) on 16 vCPUs (AMD EPYC), summing to 51 min.", "r²SCAN DFPT permittivity and Born charges with their ground state (24 atoms, 24 k-points, further k-points of its own for the field's response): 23 s on 16 vCPUs (AMD EPYC).", "phonopy, phonon spectrum and thermal properties from given force constants (24 atoms): 7 s on 4 vCPUs (AMD EPYC).", "phonopy, phonon density of states from given force constants (24 atoms): 3 s on 4 vCPUs (AMD EPYC).", "phonopy, phonon dispersion from given force constants (24 atoms): 1 s on 4 vCPUs (AMD EPYC).", "Together these used 15 vCPU-hours."]}}